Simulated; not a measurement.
{"formula": "Ca4FeGa3O10", "space_group": "P2_1/c", "property": "Bader charges", "method": {"name": "r²SCAN+U (U = 2.5 eV on Fe), with Bader's analysis of the density", "program": "our DFT code", "known_error": "In our tests on over 100 crystals, our DFT code's and VASP's mean charges of an element differed by 0.01 e in the median, and by about 0.3 e at most, in perchlorates, where our DFT code's match a calculation with all the electrons."}, "notes": ["Sites are numbered by element in the order of the structure's list, and are given only where an element's atoms differ by 0.05 e or more.", "A Bader charge is not an oxidation state: in a salt it's usually smaller, and in an alloy it also counts how the atoms share the space.", "Our own script averages the atoms' charges, and gives any maximum of the density on a bond between two like atoms of a non-metal or metalloid to those atoms.", "The remaining notes are on the crystal's structure and ground state.", "In our tests on oxides, the gap in r²SCAN with a U missed measured ones by 0.5 eV on average, and was about as often too wide as too narrow.", "r²SCAN+U can choose the wrong magnetic order, or give one to a crystal that really has none."], "structure": {"cell": {"a": 5.596, "b": 5.384, "c": 15.632, "beta": 110.94}, "sites": [["Ca", "4e", 0.0823, 0.0198, 0.6082], ["Ca", "4e", 0.3664, 0.0199, 0.892], ["Fe", "2a", 0, 0, 0], ["Ga", "2d", 0.5, 0, 0.5], ["Ga", "4e", 0.3192, 0.5487, 0.7505], ["O", "4e", 0.0678, 0.0306, 0.1426], ["O", "4e", 0.2542, 0.7351, 0.0157], ["O", "4e", 0.2841, 0.0302, 0.3585], ["O", "4e", 0.2831, 0.2391, 0.0161], ["O", "4e", 0.3779, 0.6042, 0.25]], "relaxed_in": "r²SCAN+U (U = 2.5 eV on Fe)", "starting_structure": "a calculated one from the Materials Project"}, "values": {"mean_charges_e": {"Ca": 1.59, "Fe": 1.9, "Ga": 1.91, "O": -1.4}, "charges_of_unlike_sites_e": {"Ga1": 1.98, "Ga2": 1.88}, "mean_basin_volumes_Å3": {"Ca": 11.6, "Fe": 7.4, "Ga": 8.4, "O": 14.1}}, "ground_state": {"method": "r²SCAN+U", "program": "our DFT code", "energy_above_hull_meV_per_atom": 8, "magnetic_order": "antiferromagnetic"}, "run_times": {"this_property": ["Our DFT code, r²SCAN+U single point with Bader charges (72 atoms, 48 k-points, spin-polarised): 3.8 min on 16 vCPUs (AMD EPYC)."]}}